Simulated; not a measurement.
{"formula": "Bi2Te", "space_group": "P-3m1", "property": "Bader charges", "method": {"name": "r²SCAN+rVV10, with Bader's analysis of the density", "program": "our DFT code", "known_error": "In our tests on over 100 crystals, our DFT code's and VASP's mean charges of an element differed by 0.01 e in the median, and by about 0.3 e at most, in perchlorates, where our DFT code's match a calculation with all the electrons."}, "notes": ["Sites are numbered by element in the order of the structure's list, and are given only where an element's atoms differ by 0.05 e or more.", "A Bader charge is not an oxidation state: in a salt it's usually smaller, and in an alloy it also counts how the atoms share the space.", "Our own script averages the atoms' charges, and gives any maximum of the density on a bond between two like atoms of a non-metal or metalloid to those atoms.", "Electrons between the atoms, as in an electride, count as an atom's unless the density has a maximum there.", "The values leave out spin–orbit coupling."], "caution": "The crystal's structure or ground state is in some doubt; see the notes after the results.", "structure": {"cell": {"a": 4.466, "c": 18.233}, "sites": [["Bi", "2c", 0, 0, 0.3412], ["Bi", "2d", "1/3", "2/3", 0.1091], ["Bi", "2d", "1/3", "2/3", 0.4308], ["Te", "1a", 0, 0, 0], ["Te", "2d", "1/3", "2/3", 0.7984]], "relaxed_in": "r²SCAN+rVV10", "starting_structure": "a calculated one from the Alexandria database"}, "values": {"mean_charges_e": {"Bi": 0.27, "Te": -0.54}, "charges_of_unlike_sites_e": {"Bi1": 0.1, "Bi2": 0.72, "Bi3": -0.02, "Te1": -0.65, "Te2": -0.48}, "mean_basin_volumes_Å3": {"Bi": 33.2, "Te": 38.7}}, "ground_state": {"method": "r²SCAN+rVV10", "program": "our DFT code", "energy_above_hull_meV_per_atom": 5, "magnetic_order": "none"}, "notes_on_the_results": {"notes": ["The remaining notes are on the crystal's structure and ground state.", "The ground state's bands, in r²SCAN+rVV10, touch or overlap only slightly, and that functional can close a real gap."]}, "run_times": {"this_property": ["Our DFT code, r²SCAN+rVV10 single point with Bader charges (9 atoms, 162 k-points): 19 s on 4 vCPUs (AMD EPYC)."]}}